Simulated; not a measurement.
{"formula": "CsPdPuCl6", "space_group": "P312", "property": "relaxed structure and formation energy", "method": {"name": "r²SCAN+U (U = 1 eV on Pu)", "program": "dft", "known_error": "On 18 oxides and halides of Np and Pu in our tests, each left out of the fit of its elements' energies, it missed measured formation enthalpies by 0.04 eV per atom on average, but, partly against estimated enthalpies, it put some halides 0.05 to 0.27 too low."}, "notes": ["A learned potential took the relaxation's first steps, and DFT finished it. No distortion of lower symmetry was looked for, except any that an order of spins or orbitals brings, so the crystal may be unstable against one.", "The values with spin–orbit coupling rest on a further run, with no atom moved and the spins started along c. All the others leave it out.", "The hull is built from a list of measured and predicted phases of these elements, in the same method. Most of those were relaxed by a learned potential and then loosely by DFT, which in a few left the potential's cell as it was.", "The energies of the metals with a U, and of O₂, F₂ and Cl₂, each have a shift that is fitted to measured formation enthalpies.", "The density takes Pu's mass number as 244.", "The formation energy is relative to bcc Cs, fcc Pd (ferromagnetic in r²SCAN, unlike the real metal; the moments lower that metal by about 10 meV per Pd atom), Pu's fitted energy and Cl₂'s fitted energy.", "Our list of phases has no other structure of this formula, so none was compared.", "The moments on plutonium are the spins alone, without the orbital moment, which opposes the spin and is usually as large or larger. The real moments on plutonium, and their order, may be quite different, or they may vanish. With five 5f electrons plutonium's real moment is about 1 μB at most, and with six it is zero, so a larger spin here doesn't mean a larger real moment.", "Plutonium has no stable isotope, so this crystal is radioactive.", "The formation energy isn't corrected for spin–orbit coupling.", "With spin–orbit coupling a gap in r²SCAN+U is usually too narrow, so it needn't be nearer the real one than the gap without.", "r²SCAN+U can choose the wrong magnetic order, or give one to a crystal that really has none."], "caution": "Some of these results are doubtful; see the notes after them.", "structure": {"cell": {"a": 6.783, "c": 7.94}, "sites": [["Cs", "1a", 0, 0, 0], ["Pd", "1d", "1/3", "2/3", 0.5], ["Pu", "1f", "2/3", "1/3", 0.5], ["Cl", "6l", 0.0211, 0.3729, 0.6891]], "relaxed_in": "r²SCAN+U (U = 1 eV on Pu)", "before_relaxation": {"source": "a calculated one from the Alexandria database", "space_group": "P312", "cell": {"a": 6.692, "c": 8.126}, "sites": [["Cs", "1a", 0, 0, 0], ["Pd", "1d", "1/3", "2/3", 0.5], ["Pu", "1f", "2/3", "1/3", 0.5], ["Cl", "6l", 0.0079, 0.3672, 0.6904]]}}, "values": {"formation_energy_eV_per_atom": -1.786, "energy_above_hull_meV_per_atom": 55, "band_gap_eV": 1.09, "gap_is_direct": true, "least_direct_gap_eV": 1.09, "density_g_per_cm3": 3.65, "volume_Å3_per_atom": 35.16, "magnetic_order": "ferrimagnetic", "kind_of_order_is_decided_in_this_method": false, "net_moment_μB_per_formula_unit": 3.0, "band_gap_with_spin_orbit_eV": 0.79, "dimensions_of_bonding": 3, "is_polar": false, "nearest_neighbours_Å": {"Pd–Cl": 2.55, "Pu–Cl": 2.73, "Cs–Cl": 3.49}, "neighbours": {"Cs": "6 Cl at 3.49 Å", "Pd": "6 Cl at 2.55 Å [PdCl₆ octahedron, angles 88 to 95°]", "Pu": "6 Cl at 2.73 Å [PuCl₆ octahedron, angles 81 to 95°]", "Cl": "1 Pd at 2.55 Å, 1 Pu at 2.73 Å and 1 Cs at 3.49 Å"}, "shortest_distances_of_other_pairs_Å": {"Pd–Pu": 3.92}, "lowest_mixture_of_other_formulas": [{"formula": "PuCl3", "space_group": "P6_3/m", "share_of_atoms": 0.444, "formation_energy_eV_per_atom": -2.461, "structure_is_from": "the Materials Project"}, {"formula": "Cs2PdCl4", "space_group": "P4/mmm", "share_of_atoms": 0.389, "formation_energy_eV_per_atom": -1.639, "structure_is_from": "the Materials Project"}, {"formula": "PdCl2", "space_group": "R-3", "share_of_atoms": 0.167, "formation_energy_eV_per_atom": -0.654, "structure_is_from": "the Materials Project"}], "energy_above_that_mixture_meV_per_atom": 55}, "notes_on_the_results": {"notes": ["Through its 6 Cl, Pd shares edges with 3 Pu. Through its 6 Cl, Pu shares edges with 3 Pd. That count leaves out Cs.", "The magnetic order is undecided, since the lowest states are too close to rank with confidence.", "An order of the f orbitals strains the crystal by up to 0.3% and shifts atoms by up to 0.03 Å, which is averaged out in the structure that is given. Before that averaging, Pu has 6 Cl (2 at 2.72, 2 at 2.73 and 2 at 2.75 Å).", "Occupations of the f shells' natural orbitals, out of 1 for each spin, with U = 1 eV on Pu: Pu, majority 1.00, 0.99 × 3, 0.98, 0.07 × 2 and minority 0.05, 0.04, 0.03, 0.02 × 3, 0.00. These 5f orbitals are found without spin–orbit coupling, which would mix them, so the real states are combinations of them.", "The electrons with a U may settle in several states, and this is the lowest that a search found in this cell. The orbitals with a U have less symmetry than the starting structure, and the atoms were free to follow.", "The band gap is direct, at a point near k = (0.61, −0.28, 0.14). Both edges of the gap belong to the majority spin. The valence bands are as high at M, to within 0.01 eV. Here k is in the reciprocal axes of the conventional cell.", "The crystal has moments on Pd, which has no U, and in our tests on such compounds the gap in r²SCAN+U was typically a third of HSE06's."]}, "run_times": {"relaxation_and_ground_state": ["The learned potential PET-OMat, first guess at the structure, which DFT may not use (9 atoms): 7 s on 4 vCPUs (AMD EPYC).", "r²SCAN+U single point, 21 runs (spin-polarised): from 24 s (9 atoms, 3×3×3 k-mesh, light settings) to 60 s (18 atoms, 12 k-points, light settings) on 4 vCPUs (AMD EPYC), summing to 14 min.", "r²SCAN+U search for the lowest filling of the orbitals, 3 runs (9 atoms, 12 k-points, spin-polarised, light settings): 22 to 48 s each on 4 vCPUs (AMD EPYC), summing to 1.9 min.", "r²SCAN+U relaxation, 5 runs (spin-polarised): from 77 s (9 atoms, 144 k-points, 2 steps) to 5.1 min (9 atoms, 32 k-points, 12 steps) on 16 vCPUs, summing to 12 min.", "r²SCAN+U single point with band energies, 2 runs (9 atoms, 144 k-points, spin-polarised): 41 s (bands at 79 k-points) and 3.8 min (bands at 46 k-points) on 16 vCPUs.", "r²SCAN+U single point with band energies (9 atoms, 3×3×3 k-mesh, bands at 20 k-points, spin-polarised): 54 s on 4 vCPUs (AMD EPYC).", "r²SCAN+U+SOC single point with band energies, 2 runs (9 atoms, 3×3×3 k-mesh): 6.1 min (bands at 20 k-points) and 6.8 min (with a search for the band edges over many further k-points) on 16 vCPUs (Intel Xeon).", "Together these used 8.9 vCPU-hours."]}}